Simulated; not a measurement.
{"property": "adsorption energy", "adsorbate": "iPrOH", "adsorbate_name": "isopropanol", "adsorbate_formula": "C3H8O", "surface": "dried amorphous SiO₂, with strained, exposed Si and 1.4 free OH per nm²", "series": ["Adsorption of water and the alcohols, ROH, on dried amorphous SiO₂, with strained, exposed Si and 1.4 free OH per nm², changing the group R", "Adsorption of iPrOH on amorphous SiO₂, changing how the surface is ended"], "definition": "The energy of the slab with one adsorbate, less those of the relaxed clean slab and the free adsorbate, so that a negative one means binding. It has no zero-point, thermal or spin–orbit term.", "method": "Plane-wave PAW DFT, with a dipole correction and Gaussian smearing of 0.01 eV, extrapolated to none. r²SCAN+rVV10 relaxed the slabs at a cutoff of 570 eV with the Γ point. rev-vdW-DF2, RPBE-D3, HSE06-D3 and ωB97M-V are self-consistent single points on those structures, at 510 eV (570 for ωB97M-V). D3 is the dftd3 library's, with zero damping for RPBE and Becke–Johnson damping for HSE06. The free adsorbate is in a box, at Γ, relaxed from a conformer that the learned potential OrbMol chose. The DFT code's cutoffs are the middle of a smooth edge, and its single points have its search for lower electronic states. The slab's runs have no spin, and that with the adsorbate was tested for a magnetic state.", "slab": "The slab was cut from a glass that the learned potential PET-MAD-S 1.6 quenched from the melt, and that r²SCAN+rVV10 relaxed to zero stress. Its lower part is held, and the cut bonds there are capped with H or OH. That potential chose which silanols to condense, and annealed the top, and r²SCAN+rVV10 then chose among several forms. Its cell has 58 O, 29 Si and 8 H, and one adsorbate on one side, which is 0.69 per nm².", "search": "The learned potential PET-MAD with D3 and another learned potential proposed poses from 240 starts and 48 further moves. DFT took a few steps in 11 trials, and went on to relax 6. The search was for the whole molecule, and didn't look for its reactions, whose products may lie much lower. Starts were put in contact, so a barrier may lie between the gas and a structure here.", "known_errors": "Against 14 measured energies of small molecules on hydroxylated silica, r²SCAN+rVV10 failed our check. It missed them by 0.51 eV on average (95% of their mean), mostly binding too strongly, and changes between like cases by 0.30 eV (326%). The other methods' errors in the energies were 83% in rev-vdW-DF2, 78% in RPBE-D3, 101% in HSE06-D3 and 93% in ωB97M-V. All but one of those cases set a powder against the best site of a small patch of glass, which has deep hollows and strained Si. They leave out additions across a Si–O bond, by a rule made after the first results. On quartz, the one crystal, r²SCAN+rVV10's error was 5%. In 76 adsorptions of molecules on silicon and, less often, its oxide and nitride, mostly weak ones, the mean differences from our values corrected to CCSD(T) were 8% (0.05 eV) for r²SCAN+rVV10, 10% for rev-vdW-DF2, 12% for ωB97M-V, 15% for RPBE-D3 and 17% for HSE06-D3. In 70 random cases, two searches that were at least as thorough as this one differed by over 0.05 eV in five (by up to 1.2 eV, or about 50%), and in a sixth only one of them found a minimum with the molecule whole. So a lower structure is missed in a few per cent or more. In 25 cases, 1.3 to 2 times the area moved the energy by 0.02 eV on average (1%), and 0.19 at most. In 27 cases on nine crystalline faces, a slab half as thick again moved it by 0.01 eV on average (1%) and 0.08 at most, but on rutile TiO₂(110) the thickness moved it by up to 0.3 eV (12%). ", "notes": ["This is one patch of 1.5 nm² of one glass, whose sites differ from each other and from other patches'. It has strained small rings, and hollows about 5 Å deep. Its two silanols are a vicinal pair, with no hydrogen bond. One top Si is strongly flattened, and may be unusually reactive.", "The energies here count from a higher, metastable form."], "lower_product_from_another_start": {"about": "So in r²SCAN+rVV10 the whole adsorbate is at best metastable. The barrier to this wasn't calculated and may be high, and other products may lie lower.", "binding": "It is split into C3H7O (bonded to the surface's Si) and H (bonded to the surface's O). Within the adsorbate 1 O–H bond opened. Within the slab 1 Si–O bond opened."}, "in_r²SCAN+rVV10": {"geometry": {"about": "A bond here is a distance within 0.4 Å of the sum of two covalent radii, or 0.3 Å with H.", "binding": "Its O is bonded to 1 Si of the surface.", "bonds_to_the_surface": {"adsorbate O (which had bonds to 1 C and 1 H) to surface Si (which had bonds to 4 O)": {"ang": [1.82], "bond_index_ICOBI": [0.46]}}, "height_of_its_lowest_O_over_the_outermost_O_ang": 0.36, "its_most_changed_bonds_free_and_adsorbed_ang": {"C–O": [[1.432, 1.5]], "C–H": [[1.1, 1.087], [1.093, 1.09], [1.09, 1.088], [1.092, 1.09]], "C–C": [[1.519, 1.508], [1.513, 1.506]]}, "angles_free_and_adsorbed_deg": {"at its bonded O": [[108.0], [112.7]]}, "largest_move_in_the_slab_but_for_H_ang": {"O": 0.31}, "shortest_distance_to_its_periodic_images_ang": 8.3}, "parts_of_the_energy_eV": {"straining_the_slab": 0.85, "straining_the_adsorbate": 0.14, "joining_the_two_in_those_shapes": -2.49}, "rVV10's_term_within_the_whole_eV": -0.25, "bader_charges_e": {"net_on_the_adsorbate's_atoms": 0.04, "at_its_closest_bonds_before_and_after": {"adsorbate O (which had bonds to 1 C and 1 H)": [-1.11, -1.25], "surface Si (which had bonds to 4 O)": [3.31, 3.34]}}, "dipole_of_the_free_adsorbate_debye": 1.6, "shift_of_the_vacuum_level_on_adsorption_eV": -1.09, "other_relaxed_structures": [{"binding": "No atom of it is within bonding distance of the surface. It donates 1 hydrogen bond and accepts 1 hydrogen bond. Within the slab 1 Si–O bond formed.", "energy_from_the_same_zero_eV": -0.92}], "structure": {"about": "In Å, from the slab's nearest atom, with z along the outward normal.", "cell_ang": [[12.048, 0.0, 0.0], [-0.184, 12.041, 0.0], [0.0, 0.0, 31.0]], "adsorbate": ["C 0.07 -2.47 2.41", "C 1.17 -1.44 2.35", "C 1.72 -1.02 3.69", "O 0.67 -0.20 1.68", "H -0.75 -2.13 3.04", "H -0.30 -2.71 1.42", "H 0.48 -3.39 2.85", "H 1.97 -1.77 1.68", "H 2.48 -0.25 3.58", "H 0.92 -0.65 4.34", "H 2.17 -1.88 4.18", "H 0.17 0.37 2.28"], "nearest_atoms_of_the_slab": ["Si 0.00 0.00 0.00", "O -0.71 1.45 0.66", "O 0.96 -1.35 -0.46", "O -1.52 -0.81 0.08", "O 0.95 1.02 -0.95", "O 3.09 -3.00 -0.91", "O 2.88 -4.71 0.96", "Si 2.13 -1.82 -1.50", "O -1.82 -5.64 1.17", "Si 4.02 -3.95 0.00", "Si -2.03 2.27 0.24", "O 0.56 -6.42 0.73", "O 5.28 -2.97 0.49", "H -2.77 -5.59 1.03", "O -1.17 -2.14 -2.30"]}}, "orbital_levels_from_the_vacuum_eV": {"about": "A thin slab's edges differ from a thick crystal's, and may be those of either face. An empty level within 1.2 eV of the vacuum is left out.", "r²SCAN+rVV10": {"clean_slab_over_the_whole_zone": {"highest_filled": -8.0, "lowest_empty": -2.19}, "free_adsorbate": {"highest_filled": -6.49}, "with_the_adsorbate_on_the_mesh": {"highest_filled": -6.62, "shares_of_those_on_the_adsorbate": [0.01]}}, "HSE06": {"clean_slab_over_the_whole_zone": {"highest_filled": -8.93, "lowest_empty": -2.01}, "free_adsorbate": {"highest_filled": -7.42}, "with_the_adsorbate_on_the_mesh": {"highest_filled": -7.52, "shares_of_those_on_the_adsorbate": [0.01]}}}, "runs_below": "They are those on the slab with its adsorbate, and any that ran out of memory. The references' had like inputs, and are left out with their warnings. The first steps were stopped after six on purpose, which the DFT code can call a failure.", "run_times": ["relaxations with a learned potential, and not DFT (107 atoms): 50 s on one shared H100.", "search for poses with the learned potential PET-MAD-S 1.6.0 and D3 (107 atoms): 1,110 s on 16 vCPUs (Intel Xeon).", "r²SCAN+rVV10 first steps from several poses in the DFT code, 4 runs (107 atoms): 78 to 848 s each on 8 vCPUs (Intel Xeon).", "r²SCAN+rVV10 relaxation, 6 runs (107 atoms): 27 to 531 s each on 8 vCPUs (AMD EPYC, Intel Xeon).", "r²SCAN+rVV10 single point, 4 runs (107 atoms): 170 to 212 s each on 8 vCPUs (AMD EPYC, Intel Xeon).", "rev-vdW-DF2 and RPBE single points, 2 runs (107 atoms): 74 to 126 s each on 8 vCPUs (Intel Xeon).", "HSE06 single point, 2 runs (107 atoms): 217 to 254 s each on 8 vCPUs (AMD EPYC).", "ωB97M-V single point, 2 runs (107 atoms): 1,219 to 2,072 s each on 8 vCPUs (Intel Xeon)."]}